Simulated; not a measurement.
{"formula": "Co2P2O7", "space_group": "P-1", "property": "dielectric response", "method": {"name": "PBEsol+U (U = 3.32 eV on Co) perturbation theory, at 0 K, in its magnetic order", "program": "dft", "known_error": "In our tests of PBEsol on magnetic insulators, nearly all with a U, the electronic permittivity was typically 17% above the measured one (17 crystals, whose mean errors ran from 5 to 40%), and the static one typically 15% off, mostly too high, and at worst by about 43% (19, many measured at room temperature)."}, "notes": ["The indices and the reflectance, at normal incidence, hold well below the gap and above the vibrations, and the polarisability is by Clausius and Mossotti's relation. A single permittivity is a mean over directions, and the single index and the reflectance follow from the mean electronic permittivity. The principal indices are listed lowest first, and the birefringence is their spread.", "Tensors have x along a and y in the plane of a and b, and a Born tensor is that of the atom at its site's listed position, with a row for each direction of the field. An element's sites are numbered in the structure's order.", "The listed frequencies are harmonic, at Γ and transverse, with each degenerate set given once. Stability away from Γ wasn't calculated.", "The remaining notes are on the crystal's structure and ground state.", "The crystal's structure is within 0.1 Å of space group C2/m.", "In our tests on oxides, the gap in r²SCAN with a U missed measured ones by 0.5 eV on average, and was about as often too wide as too narrow.", "r²SCAN+U can choose the wrong magnetic order, or give one to a crystal that really has none.", "With a U, an order of the d orbitals can distort a crystal far more than it really does."], "structure": {"cell": {"a": 4.496, "b": 5.277, "c": 5.306, "alpha": 103.89, "beta": 97.85, "gamma": 98.03}, "sites": [["Co", "2i", 0.4954, 0.3082, 0.6872], ["P", "2i", 0.0926, 0.7794, 0.7837], ["O", "1a", 0, 0, 0], ["O", "2i", 0.2126, 0.379, 0.376], ["O", "2i", 0.2757, 0.6173, 0.9258], ["O", "2i", 0.2803, 0.9233, 0.624]], "relaxed_in": "r²SCAN+U (U = 2.3 eV on Co)", "starting_structure": "a calculated one from the Materials Project"}, "values": {"static_permittivity": 10.1, "electronic_permittivity": 3.55, "ionic_permittivity": 6.59, "refractive_index": 1.88, "principal_refractive_indices": [1.865, 1.874, 1.91], "birefringence": 0.044, "reflectance_below_the_gap": 0.094, "electronic_polarisability_Å3_per_formula_unit": 13.0, "static_permittivity_tensor": [[10.9, -2.1, -1.74], [-2.1, 10.1, 1.24], [-1.74, 1.24, 9.43]], "electronic_permittivity_tensor": [[3.49, 0.04, 0.02], [0.04, 3.6, 0.05], [0.02, 0.05, 3.54]], "born_charges_e": [{"site": "Co", "mean": 2.45, "tensor": [[2.24, 0.04, 0.08], [-0.03, 2.62, 0.08], [0.02, 0.01, 2.48]]}, {"site": "P", "mean": 4.1, "tensor": [[4.24, -0.11, -0.21], [-0.02, 4.02, 0.23], [-0.11, 0.3, 4.05]]}, {"site": "O1", "mean": -2.17, "tensor": [[-1.84, 0.89, 1.14], [0.89, -1.99, -1.33], [1.17, -1.33, -2.67]]}, {"site": "O2", "mean": -1.87, "tensor": [[-2.16, -0.45, -0.6], [-0.54, -1.7, -0.22], [-0.69, -0.21, -1.75]]}, {"site": "O3", "mean": -1.78, "tensor": [[-1.68, 0.68, -0.38], [0.67, -1.78, 0.37], [-0.32, 0.3, -1.9]]}, {"site": "O4", "mean": -1.81, "tensor": [[-1.73, -0.6, 0.55], [-0.53, -2.16, 0.2], [0.51, 0.26, -1.55]]}], "infrared_active_frequencies_cm-1": [85, 115, 153, 202, 263, 306, 394, 462, 485, 498, 548, 902, 1016, 1035, 1108], "permittivity_that_each_adds": [0.58, 0.31, 2.25, 0.29, 0.81, 0.45, 0.13, 0.04, 0.24, 0.51, 0.11, 0.14, 0.31, 0.29, 0.14], "other_optical_frequencies_cm-1": [119, 166, 188, 204, 287, 348, 370, 380, 399, 501, 539, 693, 1007, 1047, 1066], "highest_polar_longitudinal_frequency_cm-1": 1201}, "ground_state": {"method": "r²SCAN+U", "program": "dft", "energy_above_hull_meV_per_atom": 8, "magnetic_order": "antiferromagnetic"}, "notes_on_the_results": {"notes": ["Perturbation theory here doesn't take r²SCAN+U with spin, so the crystal was relaxed again in PBEsol+U, with a U of 3.32 eV on Co. These results are for that crystal, and the structure that is given is the one from which it began. The new cell is 0.6% smaller, and its gap on the k-mesh is 3.02 eV.", "Of the 6.59 that the ions add to the mean permittivity, 2.25 comes from the vibration at 153 cm⁻¹ (kinetic energy 55% Co, 34% O and 11% P), 0.81 from that at 263 cm⁻¹ (50% Co, 38% O and 12% P) and 0.58 from that at 85 cm⁻¹ (89% O). The polar vibrations' mean frequency, weighted by what each adds and taken over inverse squares, is 170 cm⁻¹.", "The lowest optical vibration's kinetic energy is 89% O, and the highest one's 92% O.", "The structure's symmetry forbids piezoelectricity.", "The remaining notes are on the crystal's structure and ground state.", "The crystal's relaxation began in space group C2/m with 11 atoms in the primitive cell, and didn't keep that symmetry.", "The crystal lies 8 meV per atom above another structure of this formula, a measured one (COD 2006658) in space group P2_1/c."]}, "run_times": {"this_property": ["PBEsol+U single point, 4 runs (22 atoms, spin-polarised): from 9 s (24 k-points, light settings) to 2.0 min (40 k-points) on 4 vCPUs (AMD EPYC), summing to 2.8 min.", "PBEsol+U search for the lowest filling of the orbitals, 2 runs (22 atoms, 12 k-points, spin-polarised, light settings): 8 to 43 s each on 4 vCPUs (AMD EPYC).", "PBEsol+U relaxation, 2 runs (22 atoms, spin-polarised): 47 s (40 k-points, 10 steps) and 86 s (168 k-points, 2 steps) on 16 vCPUs.", "PBEsol+U single point with band energies, 3 runs (22 atoms, 168 k-points, spin-polarised): from 17 s (bands at 52 k-points) to 78 s (bands at 171 k-points) on 16 vCPUs (AMD EPYC), summing to 2.0 min.", "PBEsol+U DFPT Γ-point phonons, permittivity and Born charges with their ground state (22 atoms, 40 k-points, 96-point k-mesh for the field's response in a reduced basis, spin-polarised): 32 min on 16 vCPUs (AMD EPYC).", "Together these used 9.9 vCPU-hours."]}}